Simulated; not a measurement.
{"formula": "Gd3Ag3GeSi2", "space_group": "P-62m", "property": "relaxed structure and formation energy", "method": {"name": "r²SCAN", "program": "dft", "known_error": "On alloys and other crystals with few anions or none in our tests, it missed measured formation enthalpies by 0.05 eV per atom and volumes by 1.5% on average. Its competing phases and elements may have used any of our builds. Put on one zero, their energies agreed within 0.13 meV per atom in nine of ten, but about one magnetic run in fifty ended in another state."}, "notes": ["A learned potential took the relaxation's first steps, and DFT finished it. No distortion of lower symmetry was looked for, except any that an order of spins or orbitals brings, so the crystal may be unstable against one.", "The hull is built from a list of measured and predicted phases of these elements, in the same method. Most of those were relaxed by a learned potential and then loosely by DFT, which in a few left the potential's cell as it was.", "In our tests the cohesive energies of 22 transition metals missed by 0.4 eV per atom on average, and a compound carries its elements' errors in proportion.", "The states at the Fermi level are averaged over about 0.1 eV.", "Our list of phases has no other structure of this formula, so none was compared.", "r²SCAN can choose the wrong magnetic order in a metal."], "caution": "Some of these results are doubtful; see the notes after them.", "structure": {"cell": {"a": 7.119, "c": 4.244}, "sites": [["Gd", "3f", 0.416, 0, 0], ["Ag", "3g", 0.7439, 0, 0.5], ["Ge", "1a", 0, 0, 0], ["Si", "2d", "1/3", "2/3", 0.5]], "relaxed_in": "r²SCAN", "before_relaxation": {"source": "a calculated one from the Open Quantum Materials Database", "space_group": "P-62m", "cell": {"a": 7.134, "c": 4.259}, "sites": [["Gd", "3f", 0.4177, 0, 0], ["Ag", "3g", 0.744, 0, 0.5], ["Ge", "1a", 0, 0, 0], ["Si", "2d", "1/3", "2/3", 0.5]]}}, "values": {"formation_energy_eV_per_atom": -0.614, "energy_above_hull_meV_per_atom": 0, "cohesive_energy_eV_per_atom": 4.38, "band_gap_eV": 0.0, "states_at_fermi_level_per_eV_per_atom": 0.1, "unenhanced_sommerfeld_coefficient_mJ_per_K2_per_mol_of_atoms": 0.23, "density_g_per_cm3": 8.24, "volume_Å3_per_atom": 20.7, "magnetic_order": "antiferromagnetic", "kind_of_order_is_decided_in_this_method": false, "net_moment_μB_per_formula_unit": 0.0, "dimensions_of_bonding": 3, "is_polar": false, "nearest_neighbours_Å": {"Ag–Si": 2.69, "Ag–Ge": 2.8, "Gd–Ge": 2.96}, "neighbours": {"Gd": "1 Ge at 2.96 Å, 4 Si at 3.01 Å, 6 Ag (2 at 3.15 and 4 at 3.35 Å) and 4 Gd at 3.71 Å", "Ag": "2 Si at 2.69 Å, 2 Ge at 2.80 Å, 6 Gd (2 at 3.15 and 4 at 3.35 Å) and 2 Ag at 3.16 Å", "Ge": "6 Ag at 2.80 Å and 3 Gd at 2.96 Å", "Si": "3 Ag at 2.69 Å and 6 Gd at 3.01 Å"}, "lowest_mixture_of_other_formulas": [{"formula": "GdAgSi", "space_group": "P-62m", "share_of_atoms": 0.667, "formation_energy_eV_per_atom": -0.586, "structure_is_from": "the Materials Project"}, {"formula": "GdAgGe", "space_group": "P-62m", "share_of_atoms": 0.333, "formation_energy_eV_per_atom": -0.672, "structure_is_from": "the Materials Project"}], "energy_above_that_mixture_meV_per_atom": 0}, "notes_on_the_results": {"notes": ["The formation energy is relative to ferromagnetic hcp Gd, fcc Ag, diamond Ge and diamond Si.", "The magnetic order is undecided, since the lowest states are too close to rank with confidence.", "It has no gap, as the valence and conduction bands overlap, by at least 0.28 eV."]}, "run_times": {"relaxation_and_ground_state": ["The learned potential PET-OMat, first guess at the structure, which DFT may not use (9 atoms): 13 s on 4 vCPUs (AMD EPYC).", "r²SCAN single point, 9 runs (spin-polarised): from 31 s (9 atoms, 96 k-points) to 70 s (9 atoms, 588 k-points) on 4 vCPUs (Intel Xeon), summing to 7.3 min.", "r²SCAN single point, 8 runs (spin-polarised): from 22 s to 74 s (both of those: 18 atoms, 180 k-points, light settings) on 16 vCPUs (Intel Xeon), summing to 6.2 min.", "r²SCAN relaxation (9 atoms, 243 k-points, spin-polarised, 4 steps): 23 s on 16 vCPUs (Intel Xeon).", "r²SCAN single point with band energies, 3 runs (18 atoms, 288 k-points, spin-polarised): from 93 s (bands at 34 k-points) to 3.2 min (bands at 182 k-points) on 16 vCPUs (Intel Xeon), summing to 6.4 min.", "Together these used 4.0 vCPU-hours."]}}